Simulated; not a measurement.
{"formula": "RhSe6Cl3", "space_group": "R-3c", "property": "band gap", "method": {"name": "HSE06, without phonons or spin–orbit coupling, but for the values that name the coupling", "program": "dft", "known_error": "In our tests on 13 compounds of Ru, Rh or Os without moments, to which it gave under 2.3 eV, HSE06's gap was always wider than the measured one, by 0.35 eV on average."}, "notes": ["If this gap lies between the filled and the empty d levels of Rh, excitations within that shell can absorb light far below it.", "The change that spin–orbit coupling makes to the gap is from HSE06 made self-consistent with it.", "Coordinates of k are in the reciprocal axes of the conventional cell."], "structure": {"cell": {"a": 13.485, "c": 8.939}, "sites": [["Rh", "6a", 0, 0, 0.25], ["Se", "36f", 0.0781, 0.1709, 0.0846], ["Cl", "18e", 0.7345, 0, 0.25]], "relaxed_in": "r²SCAN+rVV10", "starting_structure": "a guess, made by putting other elements into another crystal's structure, and relaxing or resizing it with learned potentials"}, "values": {"band_gap_eV": 2.6, "gap_type": "indirect", "valence_top_at": "Γ", "conduction_bottom_at": "zone-boundary point k = (0.5, 0.5, 0)", "least_direct_gap_eV": 2.74, "least_direct_gap_at": "zone-boundary point k = (0.5, 0.5, 0)", "band_gap_with_spin_orbit_eV": 2.45, "least_direct_gap_with_spin_orbit_eV": 2.54}, "ground_state": {"method": "r²SCAN+rVV10", "program": "dft", "energy_above_hull_meV_per_atom": 0, "band_gap_eV": 2.06, "magnetic_order": "none"}, "run_times": {"this_property": ["HSE06 single point with band energies, 2 runs (20 atoms): 29 s (2×2×2 k-mesh, bands at 3 k-points) and 92 s (3×3×3 k-mesh, bands at 6 k-points) on 16 vCPUs (Intel Xeon).", "r²SCAN+SOC single point with band energies (20 atoms, 3×3×3 k-mesh, with a search for the band edges over many further k-points): 21 s on 16 vCPUs (Intel Xeon).", "HSE06+SOC single point (20 atoms, 2×2×2 k-mesh): 1.9 min on 16 vCPUs (Intel Xeon).", "r²SCAN single point, 2 runs (20 atoms): 17 s (3×3×3 k-mesh) and 42 s (5×5×5 k-mesh) on 4 vCPUs (Intel Xeon).", "r²SCAN single point with band energies, 2 runs (20 atoms, 3×3×3 k-mesh): 7 s (bands at 26 k-points) and 18 s (bands at 37 k-points) on 16 vCPUs.", "Together these used 79 vCPU-minutes."]}}